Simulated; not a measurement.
{"formula": "CaNi2Sb2", "space_group": "C2/m", "property": "Mössbauer parameters", "of": {"nucleus": "121Sb"}, "method": {"name": "r²SCAN", "program": "dft", "known_error": "In our tests its isomer shifts missed 16 measured ones by 0.5 mm/s on average, and its quadrupole couplings missed 83 measured ones of various elements, three of them Sb's, by 10% in the median."}, "notes": ["The parameters are for atoms at rest. Velocities are for the γ ray of 37.13 keV. The coupling is eQVzz, for the ground level's tabulated quadrupole moment Q of −543 mb (Stone, IAEA, INDC(NDS)-0833, 2021).", "The isomer shift is against InSb, from the density at the nucleus by a straight line that is fitted to the measured shifts of 16 sites. In our tests that line put InSb itself at +0.47 mm/s, and not at zero. How well it ranks similar crystals hasn't been tested.", "Spin–orbit coupling is left out, which can move the gradients at and beside Sb. In our tests it moved some heavy elements' by next to nothing, and Bi's in Bi₂Se₃ by over half."], "caution": "The crystal's structure or ground state is in some doubt; see the notes after the results.", "structure": {"cell": {"a": 5.971, "b": 6.382, "c": 5.944, "beta": 117.02}, "sites": [["Ca", "2a", 0, 0, 0], ["Ni", "4h", 0, 0.2073, 0.5], ["Sb", "4i", 0.3917, 0, 0.7198]], "relaxed_in": "r²SCAN", "starting_structure": "a calculated one from the Alexandria database"}, "values": {"sites": {"Sb": {"isomer_shift_mm_per_s": 1.14, "quadrupole_coupling_mm_per_s": -10.39, "Vzz_1e21_V_per_m2": 23.7, "asymmetry": 0.03, "Vzz_axis": "at 76° to its shortest bond (to Ni)"}}}, "ground_state": {"method": "r²SCAN", "program": "dft", "energy_above_hull_meV_per_atom": 21, "magnetic_order": "none"}, "notes_on_the_results": {"notes": ["By Löwdin's projections, Sb's valence shell holds 1.62 s and 3.74 p electrons, of which the p orbital along the axis of Vzz holds 1.08 electrons, and the two across it 1.33 each on average. These counts move charge from anions to cations, so they compare only between sites with like neighbours, and to about 0.03 electron. In our tests such counts followed large changes of a gradient, but not always those of about 10%. In a few test crystals an s electron was worth about −19 mm/s of shift, and a p electron +1.", "The remaining notes are on the crystal's structure and ground state.", "Another structure of this formula, one from Alexandria in space group P4/nmm, lies 7 meV per atom below the crystal."]}, "run_times": {"this_property": ["r²SCAN single point with electric field gradients, 2 runs (5 atoms): 10 s (1,920 k-points) and 36 s (4,000 k-points) on 16 vCPUs.", "r²SCAN single point (5 atoms, 980 k-points): 34 s on 4 vCPUs (AMD EPYC).", "Together these used 15 vCPU-minutes."]}}